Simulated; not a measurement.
{"formula": "Ba2Ag2ZnO2Se2", "space_group": "I4/mmm", "property": "elastic stiffness", "method": {"name": "r²SCAN, from the stresses under strains of about 1% with the atoms relaxed, at 0 K", "program": "dft", "known_error": "In our tests of r²SCAN on semiconductors and insulators without moments, the bulk modulus was typically 6% from the measured one (167 crystals), and the shear modulus 4%, mostly too high (57)."}, "notes": ["The constants are the independent ones, in Voigt's notation, with x along a and y in the plane of a and b.", "The first three moduli are a polycrystal's, as Hill's means of Reuss's and Voigt's bounds, and they give the sound speeds and the Debye temperature. The hydrostatic bulk modulus is a single crystal's, in the limit of zero pressure. The minimum conductivity is Cahill's estimate of what vibrations alone would carry in the same solid fully disordered, at high temperature, and isn't the crystal's.", "An elastically stable crystal can still have unstable vibrations.", "The remaining notes are on the crystal's structure and ground state.", "r²SCAN puts Cu's and Ag's filled d levels too high, so such a compound's gap is typically 0.6 to 1.1 eV too narrow, and can close."], "caution": "The crystal's structure or ground state is in some doubt; see the notes after the results.", "values": {"bulk_modulus_GPa": 68.4, "shear_modulus_GPa": 34.5, "young_modulus_GPa": 88.7, "poisson_ratio": 0.28, "elastically_stable": true, "elastic_constants_GPa": {"C11": 119, "C12": 70.5, "C13": 46.0, "C33": 78.4, "C44": 37.7, "C66": 54.4}, "density_g_per_cm3": 6.84, "hydrostatic_bulk_modulus_GPa": 65.5, "bulk_modulus_bounds_GPa": [65.5, 71.4], "shear_modulus_bounds_GPa": [32.8, 36.3], "universal_anisotropy_index": 0.62, "bulk_over_shear_modulus": 1.98, "young_moduli_along_x_y_z_GPa": [71.9, 71.9, 56.1], "linear_compressibilities_along_x_y_z_per_TPa": [3.04, 3.04, 9.19], "longitudinal_sound_speed_km_per_s": 4.09, "transverse_sound_speed_km_per_s": 2.25, "mean_sound_speed_km_per_s": 2.5, "debye_temperature_K": 274, "minimum_lattice_thermal_conductivity_W_per_m_K": 0.65}, "structure": {"cell": {"a": 4.226, "c": 20.275}, "sites": [["Ag", "4d", 0, 0.5, 0.25], ["Ba", "4e", 0, 0, 0.4134], ["Zn", "2a", 0, 0, 0], ["O", "4c", 0, 0.5, 0], ["Se", "4e", 0, 0, 0.1621]], "relaxed_in": "r²SCAN", "starting_structure": "a calculated one from the Open Quantum Materials Database"}, "ground_state": {"method": "r²SCAN", "program": "dft", "energy_above_hull_meV_per_atom": 42, "magnetic_order": "none"}, "notes_on_the_results": {"notes": ["The remaining notes are on the crystal's structure and ground state.", "Another structure of this formula, one from the Materials Project in space group Cmce, lies 21 meV per atom below the crystal."]}, "run_times": {"this_property": ["r²SCAN relaxation in a fixed cell for the elastic constants, 5 runs (9 atoms, 288 k-points): from 9 s (2 steps) to 18 s (3 steps) on 16 vCPUs (AMD EPYC), summing to 74 s."]}}